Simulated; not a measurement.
{"formula": "MnPd6Pt2", "space_group": "C2/m", "property": "altermagnetism and spin splitting", "method": {"name": "r²SCAN", "program": "dft", "known_error": "Its classing of a given order agreed with a second analysis for all 137 antiferromagnets in our tests, so it is as sure as the calculated order and structure."}, "notes": ["The values leave out spin–orbit coupling.", "The remaining notes are on the crystal's structure and ground state.", "r²SCAN can give a metal moments that are too large, or that the real one lacks, and can choose the wrong order."], "values": {"is_altermagnet": false, "largest_spin_moment_within_a_sphere_μB": 4.1}, "structure": {"cell": {"a": 8.729, "b": 3.924, "c": 8.25, "beta": 107.96}, "sites": [["Mn", "2a", 0, 0, 0], ["Pd", "4i", 0.002, 0, 0.6712], ["Pd", "4i", 0.3317, 0, 0.1103], ["Pd", "4i", 0.3334, 0, 0.4448], ["Pt", "4i", 0.3374, 0, 0.781]], "relaxed_in": "r²SCAN", "starting_structure": "a calculated one from the Alexandria database"}, "ground_state": {"method": "r²SCAN", "program": "dft", "energy_above_hull_meV_per_atom": 24, "magnetic_order": "antiferromagnetic"}, "notes_on_the_results": {"notes": ["In the calculated order, spins are parallel out to 3.92 Å, and opposed in all of the Mn–Mn pairs at 4.79 Å. The real crystal's pattern can be another.", "It isn't an altermagnet, since a translation takes one spin's atoms to the other's, which makes the two spins' bands the same at every k-point. None of the orders that were searched is one."]}}